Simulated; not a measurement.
{"series": "Capture at the levels of Nb_Hf–N_i in monoclinic HfO₂", "what_changes": "the charge", "about": "These values are gathered from the members' own records, and the series may have further members that aren't given here. A pair of members is compared in the methods that have both. The methods disagree on it if two put it in opposite orders, each by more than any stated margin, and it's otherwise too close to tell if one is within that margin. Signs are counted likewise. A percentage is null where the mean size is within the margin. Agreement between methods doesn't show that they're right.", "quantities": [{"quantity": "the level above the valence band, in eV", "methods_and_checks": ["DFT, in supercells of 120 to 224 sites, with the screened hybrid HSE06, r²SCAN with 1/ε∞ of exact exchange (DD-r²SCAN), the middle-range hybrid HISS and plain r²SCAN. Each has its own band edges and its own curves, along the line between the two charges' minima. A small v is a vacancy. HSE06's levels passed their lab check, missing 55 measured ones, mostly in Si, Ge and GaN, by 0.13 eV on average (10% of the gap), while HISS's and r²SCAN's failed it. HSE06's differences within a host missed by 0.14 eV, nearly their own mean size, its only three in oxides were about 0.4 eV too shallow, and no gate oxide or silicon nitride was checked."], "members": [{"member": "(+1/0)", "note": "+1 is never the stable charge.", "HSE06": 2.12, "DD-r²SCAN": 2.58, "HISS": 2.68, "r²SCAN": 1.39}, {"member": "(0/-1)", "note": "-1 is never the stable charge.", "HSE06": 4.06, "DD-r²SCAN": 4.41, "HISS": 4.46, "r²SCAN": 3.4}], "agreement": {"margin": 0.03, "all methods": {"on_each_member's_sign": {"agree": 2, "disagree": 0}, "on_each_pair's_order": {"disagree": 0}}, "DD-r²SCAN against HSE06": {"on_each_member's_sign": {"agree": 2, "disagree": 0}, "on_each_pair's_order": {"disagree": 0}, "mean_difference": 0.405, "mean_absolute_difference_as_percent_of_the_mean_size": 13.1, "mean_absolute_difference_in_changes_between_members_as_percent_of_their_mean_size": 5.7}, "HISS against HSE06": {"on_each_member's_sign": {"agree": 2, "disagree": 0}, "on_each_pair's_order": {"disagree": 0}, "mean_difference": 0.48, "mean_absolute_difference_as_percent_of_the_mean_size": 15.5, "mean_absolute_difference_in_changes_between_members_as_percent_of_their_mean_size": 8.2}, "r²SCAN against HSE06": {"on_each_member's_sign": {"agree": 2, "disagree": 0}, "on_each_pair's_order": {"disagree": 0}, "mean_difference": -0.695, "mean_absolute_difference_as_percent_of_the_mean_size": 22.5, "mean_absolute_difference_in_changes_between_members_as_percent_of_their_mean_size": 3.6}}}, {"quantity": "the mean of the two charges' relaxation energies, in eV", "methods_and_checks": ["DFT, in supercells of 120 to 224 sites, with the screened hybrid HSE06, r²SCAN with 1/ε∞ of exact exchange (DD-r²SCAN), the middle-range hybrid HISS and plain r²SCAN. Each has its own band edges and its own curves, along the line between the two charges' minima. A small v is a vacancy. These missed their lab check: 20 in HSE06, mostly in GaN, were too large by 0.17 eV on average (53% of their mean), as an offset and not a factor, though changes within a host were good to 28%."], "members": [{"member": "(+1/0)", "note": "+1 is never the stable charge.", "HSE06": 1.52, "DD-r²SCAN": 1.58, "HISS": 1.64, "r²SCAN": 1.36}, {"member": "(0/-1)", "note": "-1 is never the stable charge.", "HSE06": 0.86, "DD-r²SCAN": 0.89, "HISS": 0.93, "r²SCAN": 0.79}], "agreement": {"margin": 0.03, "all methods": {"on_each_member's_sign": {"agree": 2, "disagree": 0}, "on_each_pair's_order": {"disagree": 0}}, "DD-r²SCAN against HSE06": {"on_each_member's_sign": {"agree": 2, "disagree": 0}, "on_each_pair's_order": {"disagree": 0}, "mean_difference": 0.045, "mean_absolute_difference_as_percent_of_the_mean_size": 3.8, "mean_absolute_difference_in_changes_between_members_as_percent_of_their_mean_size": 4.5}, "HISS against HSE06": {"on_each_member's_sign": {"agree": 2, "disagree": 0}, "on_each_pair's_order": {"disagree": 0}, "mean_difference": 0.095, "mean_absolute_difference_as_percent_of_the_mean_size": 8.0, "mean_absolute_difference_in_changes_between_members_as_percent_of_their_mean_size": 7.6}, "r²SCAN against HSE06": {"on_each_member's_sign": {"agree": 2, "disagree": 0}, "on_each_pair's_order": {"disagree": 0}, "mean_difference": -0.115, "mean_absolute_difference_as_percent_of_the_mean_size": 9.7, "mean_absolute_difference_in_changes_between_members_as_percent_of_their_mean_size": 13.6}}}, {"quantity": "the classical barrier to capturing an electron, in eV, where the level is in the gap and the curves give one under 2.5", "methods_and_checks": ["DFT, in supercells of 120 to 224 sites, with the screened hybrid HSE06, r²SCAN with 1/ε∞ of exact exchange (DD-r²SCAN), the middle-range hybrid HISS and plain r²SCAN. Each has its own band edges and its own curves, along the line between the two charges' minima. A small v is a vacancy. These missed their lab check: half of 16 in HSE06 were 0.12 to 2.3 eV where the measured activation energy is under 0.09, so a high one doesn't show that the real capture is slow."], "members": [{"member": "(+1/0)", "note": "+1 is never the stable charge."}, {"member": "(0/-1)", "note": "-1 is never the stable charge.", "r²SCAN": 0.05}]}, {"quantity": "the classical barrier to capturing a hole, in eV, where the level is in the gap and the curves give one under 2.5", "methods_and_checks": ["DFT, in supercells of 120 to 224 sites, with the screened hybrid HSE06, r²SCAN with 1/ε∞ of exact exchange (DD-r²SCAN), the middle-range hybrid HISS and plain r²SCAN. Each has its own band edges and its own curves, along the line between the two charges' minima. A small v is a vacancy. These missed their lab check: half of 16 in HSE06 were 0.12 to 2.3 eV where the measured activation energy is under 0.09, so a high one doesn't show that the real capture is slow."], "members": [{"member": "(+1/0)", "note": "+1 is never the stable charge. HSE06's and r²SCAN's rest on an extended curve.", "HSE06": 0.09, "r²SCAN": 0.01}, {"member": "(0/-1)", "note": "-1 is never the stable charge. HSE06's is over 2.5."}]}]}